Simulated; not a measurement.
{"formula": "NbW7", "space_group": "P4/mmm", "property": "relaxed structure and formation energy", "method": {"name": "r²SCAN", "program": "dft", "known_error": "On alloys and other crystals with few anions or none in our tests, it missed measured formation enthalpies by 0.05 eV per atom and volumes by 1.5% on average. Its competing phases and elements may have used one too. Put on one zero, their energies agreed within 0.13 meV per atom in nine of ten, but about one magnetic run in fifty ended in another state."}, "notes": ["A learned potential took the relaxation's first steps, and DFT finished it. No distortion of lower symmetry was looked for, except any that an order of spins or orbitals brings, so the crystal may be unstable against one.", "The values with spin–orbit coupling rest on a further run, with no atom moved. All the others leave it out.", "The hull is built from a list of measured and predicted phases of these elements, in the same method. Most of those were relaxed by a learned potential and then loosely by DFT, which in a few left the potential's cell as it was.", "In our tests the cohesive energies of 22 transition metals missed by 0.4 eV per atom on average, and a compound carries its elements' errors in proportion.", "The states at the Fermi level are averaged over about 0.1 eV.", "A label such as W1 counts that element's sites, in the structure's order.", "The formation energy is relative to bcc Nb and bcc W.", "Our list of phases has no other structure of this formula, so none was compared."], "structure": {"cell": {"a": 4.498, "c": 6.373}, "sites": [["Nb", "1a", 0, 0, 0], ["W", "1b", 0, 0, 0.5], ["W", "1c", 0.5, 0.5, 0], ["W", "1d", 0.5, 0.5, 0.5], ["W", "4i", 0, 0.5, 0.2521]], "relaxed_in": "r²SCAN", "before_relaxation": {"source": "a calculated one from the Open Quantum Materials Database", "space_group": "P4/mmm", "cell": {"a": 4.519, "c": 6.401}, "sites": [["Nb", "1a", 0, 0, 0], ["W", "1b", 0, 0, 0.5], ["W", "1c", 0.5, 0.5, 0], ["W", "1d", 0.5, 0.5, 0.5], ["W", "4i", 0, 0.5, 0.2521]]}}, "values": {"formation_energy_eV_per_atom": -0.035, "energy_above_hull_meV_per_atom": 2, "cohesive_energy_eV_per_atom": 7.81, "band_gap_eV": 0.0, "states_at_fermi_level_per_eV_per_atom": 0.32, "unenhanced_sommerfeld_coefficient_mJ_per_K2_per_mol_of_atoms": 0.75, "density_g_per_cm3": 17.77, "volume_Å3_per_atom": 16.12, "magnetic_order": "none", "formation_energy_with_spin_orbit_eV_per_atom": -0.03, "band_gap_with_spin_orbit_eV": 0.0, "states_at_fermi_level_with_spin_orbit_per_eV_per_atom": 0.32, "dimensions_of_bonding": 3, "is_polar": false, "nearest_neighbours_Å": {"W–W": 2.75, "Nb–W": 2.76}, "neighbours": {"Nb": "14 W (8 at 2.76, 4 at 3.18 and 2 at 3.19 Å)", "W1": "12 W (8 at 2.75 and 4 at 3.18 Å) and 2 Nb at 3.19 Å", "W2": "10 W (8 at 2.76 and 2 at 3.19 Å) and 4 Nb at 3.18 Å", "W3": "14 W (8 at 2.75, 4 at 3.18 and 2 at 3.19 Å)", "W4": "12 W (6 at 2.75 to 2.76 and 6 at 3.16 to 3.21 Å) and 2 Nb at 2.76 Å"}, "lowest_mixture_of_other_formulas": [{"formula": "NbW5", "space_group": "Cmmm", "share_of_atoms": 0.75, "formation_energy_eV_per_atom": -0.05, "structure_is_from": "Alexandria"}, {"formula": "W", "share_of_atoms": 0.25}], "energy_above_that_mixture_meV_per_atom": 2}, "notes_on_the_results": {"notes": ["The relaxed crystal is itself among the listed phases, one from OQMD.", "No lower state came from starting with parallel spins."]}, "run_times": {"relaxation_and_ground_state": ["The learned potential PET-MAD, first guess at the structure, which DFT may not use (8 atoms): 12 s on 4 vCPUs (AMD EPYC).", "r²SCAN single point, 5 runs (8 atoms): from 5 s (64 k-points, spin-polarised) to 13 s (256 k-points, spin-polarised, light settings) on 4 vCPUs (AMD EPYC), summing to 42 s.", "r²SCAN relaxation (8 atoms, 256 k-points, 5 steps): 7 s on 4 vCPUs (AMD EPYC).", "r²SCAN relaxation (8 atoms, 640 k-points, 5 steps): 9 s on 16 vCPUs (AMD EPYC).", "r²SCAN single point with band energies (8 atoms, 360 k-points, bands at 186 k-points): 16 s on 4 vCPUs (AMD EPYC).", "r²SCAN single point with density of states (8 atoms, 245 k-points, 1,960-point k-mesh for the density of states): 11 s on 4 vCPUs (AMD EPYC).", "r²SCAN+SOC single point with density of states (8 atoms, 245 k-points, 1,960-point k-mesh for the density of states): 17 s on 16 vCPUs (AMD EPYC).", "Together these used 13 vCPU-minutes."]}}